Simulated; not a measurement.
{"formula": "La2Bi2Ti3O12", "space_group": "Fmm2", "property": "phonon spectrum", "method": {"name": "harmonic phonons by finite displacements in r²SCAN", "program": "Our DFT code for the forces and phonopy 4.13 for the interpolation, with our own scripts for the force constants and sums", "known_error": "In our tests of r²SCAN, 11 of 136 crystals with a measured structure had an imaginary mode, and in 7 crystals whose lowest mode was at 20i to 73i cm⁻¹, VASP's lay within 9 cm⁻¹ of it."}, "notes": ["The force constants are from frozen waves at 8 distinct wavevectors, on a superlattice that is at least 10 Å across.", "The LO–TO splitting is from Born charges and ε∞ found by perturbation theory in our DFT code with r²SCAN.", "The optical frequencies at Γ are without the shift of the longitudinal modes.", "The zone's boundary is listed only where a wave doubles the cell.", "The dispersion's lines are in the reciprocal axes of the conventional cell, and run from Γ up to the wave that doubles the primitive cell. A point with * is interpolated, which is least sure for the lowest branches, and can make a real mode imaginary. At ζ = 0 the longitudinal modes have their shift for that direction.", "A negative frequency is an imaginary one.", "Wavevectors q are in the reciprocal axes of the conventional cell.", "The vibrations are calculated without spin–orbit coupling, which can shift them with such heavy atoms."], "caution": "Some of these results are doubtful; see the notes after them.", "structure": {"cell": {"a": 5.429, "b": 33.075, "c": 5.439}, "sites": [["La", "8c", 0, 0.0651, 0], ["Bi", "8c", 0, 0.2115, 0.0832], ["Ti", "4a", 0, 0, 0.4989], ["Ti", "8c", 0, 0.1274, 0.5019], ["O", "8b", 0.25, 0.25, 0.2968], ["O", "8c", 0, 0.0583, 0.4973], ["O", "8c", 0, 0.181, 0.4877], ["O", "8d", 0.2509, 0, 0.7464], ["O", "16e", 0.2497, 0.115, 0.2479]], "relaxed_in": "r²SCAN", "starting_structure": "a calculated one from the Alexandria database"}, "values": {"has_imaginary_modes": true, "most_imaginary_frequency_cm-1": -194, "most_imaginary_at": "q = (1, 0, 0)", "highest_frequency_cm-1": 877, "optical_frequencies_at_gamma_cm-1": [22, 46, 53, 60, 64, 71, 74, 75, 81, 108, 130, 142, 146, 148, 161, 176, 184, 185, 205, 210, 216, 217, 222, 224, 228, 237, 248, 250, 260, 269, 273, 276, 301, 301, 304, 307, 339, 370, 454, 463, 473, 476, 506, 542, 545, 545, 545, 555, 601, 603, 637, 666, 801, 843], "highest_longitudinal_frequency_at_gamma_cm-1": 845, "frequencies_at_zone_boundary_cm-1": {"q = (0, 0, 1)": [-194, -129, -125, -26, 52, 90, 99, 100, 106, 106, 109, 118, 122, 128, 146, 148, 155, 157, 170, 174, 202, 204, 228, 233, 245, 268, 269, 309, 321, 336, 342, 381, 384, 404, 407, 414, 415, 421, 435, 439, 441, 479, 480, 493, 493, 493, 495, 499, 520, 532, 563, 602, 677, 682, 803, 805, 877], "q = (1, 0, 0)": [-194, -129, -125, 40, 50, 75, 93, 97, 106, 108, 109, 122, 122, 124, 147, 148, 158, 163, 171, 175, 196, 204, 224, 237, 250, 263, 270, 309, 324, 336, 340, 381, 384, 404, 407, 413, 415, 422, 435, 439, 441, 479, 480, 493, 493, 493, 495, 499, 521, 531, 563, 602, 677, 682, 803, 805, 877], "q = (1/2, 1/2, 1/2)": [-93, 47, 50, 69, 74, 85, 86, 91, 100, 103, 132, 139, 141, 145, 154, 160, 166, 167, 175, 205, 221, 226, 234, 247, 250, 253, 290, 301, 309, 312, 320, 333, 357, 357, 361, 367, 374, 393, 407, 430, 436, 453, 475, 506, 509, 512, 518, 523, 529, 549, 551, 582, 654, 655, 773, 777, 823], "q = (0, 1, 0)": [16, 24, 27, 30, 46, 48, 58, 68, 74, 75, 77, 81, 117, 131, 139, 147, 149, 159, 185, 186, 199, 207, 214, 217, 218, 218, 224, 231, 235, 247, 251, 270, 271, 274, 282, 301, 301, 303, 306, 339, 443, 463, 465, 473, 506, 506, 542, 545, 545, 548, 601, 603, 607, 666, 703, 843, 843]}, "dispersion_cm-1": {"(ζ, 0, 0)": {"ζ = 0": [0, 0, 0, 25, 46, 53, 60, 64, 71, 75, 81, 109, 117, 142, 143, 145, 148, 161, 177, 185, 189, 205, 210, 216, 217, 224, 228, 237, 248, 250, 259, 260, 273, 276, 301, 301, 303, 307, 339, 370, 437, 454, 473, 476, 493, 506, 545, 545, 545, 555, 566, 603, 637, 666, 728, 801, 843], "ζ = 1/2*": [44, 49, 55, 66, 68, 90, 91, 91, 93, 96, 98, 101, 113, 116, 129, 159, 171, 181, 190, 195, 207, 214, 229, 232, 272, 295, 299, 304, 317, 319, 321, 329, 335, 345, 352, 355, 360, 366, 372, 391, 429, 438, 479, 482, 494, 517, 518, 526, 529, 545, 553, 610, 663, 685, 793, 796, 842], "ζ = 1": [-194, -129, -125, 40, 50, 75, 93, 97, 106, 108, 109, 122, 122, 124, 147, 148, 158, 163, 171, 175, 196, 204, 224, 237, 250, 263, 270, 309, 324, 336, 340, 381, 384, 404, 407, 413, 415, 422, 435, 439, 441, 479, 480, 493, 493, 493, 495, 499, 521, 531, 563, 602, 677, 682, 803, 805, 877]}, "(0, ζ, 0)": {"ζ = 0": [0, 0, 0, 22, 46, 60, 60, 71, 73, 75, 81, 83, 109, 130, 142, 145, 152, 161, 184, 185, 199, 205, 212, 216, 217, 222, 224, 228, 237, 248, 251, 269, 273, 276, 278, 301, 301, 304, 307, 339, 443, 463, 465, 473, 506, 506, 542, 545, 545, 548, 601, 603, 607, 666, 703, 843, 843], "ζ = 1/2*": [12, 16, 21, 23, 43, 58, 59, 69, 74, 75, 79, 81, 113, 131, 140, 146, 151, 161, 185, 185, 199, 206, 213, 217, 217, 220, 224, 230, 236, 248, 251, 270, 271, 275, 280, 301, 301, 303, 306, 339, 443, 463, 465, 473, 506, 506, 542, 545, 545, 548, 601, 603, 607, 666, 703, 843, 843], "ζ = 1": [16, 24, 27, 30, 46, 48, 58, 68, 74, 75, 77, 81, 117, 131, 139, 147, 149, 159, 185, 186, 199, 207, 214, 217, 218, 218, 224, 231, 235, 247, 251, 270, 271, 274, 282, 301, 301, 303, 306, 339, 443, 463, 465, 473, 506, 506, 542, 545, 545, 548, 601, 603, 607, 666, 703, 843, 843]}, "(0, 0, ζ)": {"ζ = 0": [0, 0, 0, 22, 46, 53, 60, 64, 71, 73, 81, 108, 120, 130, 142, 148, 155, 163, 177, 184, 192, 205, 210, 217, 217, 222, 228, 232, 248, 250, 260, 264, 269, 276, 301, 301, 303, 307, 337, 370, 454, 463, 473, 476, 478, 507, 542, 545, 545, 555, 568, 601, 637, 666, 726, 801, 845], "ζ = 1/2": [35, 41, 49, 69, 75, 87, 88, 89, 92, 96, 96, 102, 110, 113, 144, 152, 172, 175, 176, 193, 216, 221, 221, 243, 245, 282, 294, 305, 318, 320, 323, 336, 339, 344, 345, 367, 371, 390, 401, 403, 433, 435, 439, 468, 484, 514, 516, 518, 536, 552, 561, 609, 669, 679, 793, 797, 842], "ζ = 1": [-194, -129, -125, -26, 52, 90, 99, 100, 106, 106, 109, 118, 122, 128, 146, 148, 155, 157, 170, 174, 202, 204, 228, 233, 245, 268, 269, 309, 321, 336, 342, 381, 384, 404, 407, 414, 415, 421, 435, 439, 441, 479, 480, 493, 493, 493, 495, 499, 520, 532, 563, 602, 677, 682, 803, 805, 877]}}, "density_of_states": {"bin_width_cm-1": 50, "percent_of_modes": [3, 11, 10, 9, 8, 7, 9, 8, 5, 5, 9, 3, 1, 3, 0, 3, 2, 1], "percent_imaginary": 1.9}, "mean_frequency_cm-1": null, "zero_point_energy_meV_per_atom": null, "vibrational_entropy_J_per_K_mol_atoms": null, "isochoric_heat_capacity_J_per_K_mol_atoms": null}, "ground_state": {"method": "r²SCAN", "program": "our DFT code", "energy_above_hull_meV_per_atom": 0, "magnetic_order": "none"}, "notes_on_the_results": {"notes": ["There are imaginary modes at 3 of the 8 wavevectors that were calculated. The lowest calculated mode is 194i cm⁻¹ at the zone-boundary point q = (1, 0, 0). It has 100% of its kinetic energy on O. O moves furthest. So the crystal would distort at 0 K, unless zero-point motion prevents it. Heat can make such a structure stable, which harmonic phonons can't show.", "The sums over the modes don't count as values, since they need every mode to be real. With every imaginary mode, which is 1.9% of all, taken as a real one of the same size, the sums over the zone give a mean frequency of 321 cm⁻¹, a zero-point energy of 59.8 meV per atom, and at 298 K an entropy of 23.2 and a heat capacity of 19.8 J/(K·mol of atoms).", "The remaining notes are on the crystal's structure and ground state.", "Without spin–orbit coupling, a wide gap in r²SCAN of an oxide of Bi is typically within about 10% of the measured edge of absorption."]}, "run_times": {"this_property": ["Our DFT code, r²SCAN single point (19 atoms, 144 k-points): 60 s on 4 vCPUs (Intel Xeon).", "Our DFT code, r²SCAN single point, 209 runs: from 12 s (19 atoms, 144 k-points) to 5.1 min (76 atoms, 36 k-points) on 16 vCPUs, summing to 5.9 h.", "Our DFT code, r²SCAN DFPT permittivity and Born charges with their ground state (19 atoms, 60 k-points, further k-points of its own for the field's response): 27 s on 16 vCPUs (AMD EPYC).", "phonopy, phonon spectrum and thermal properties from given force constants (19 atoms): 5 s on 4 vCPUs (AMD EPYC).", "phonopy, phonon density of states from given force constants (19 atoms): 3 s on 4 vCPUs (AMD EPYC).", "phonopy, phonon dispersion from given force constants (19 atoms): 1 s on 4 vCPUs (AMD EPYC).", "Together these used 95 vCPU-hours."]}}